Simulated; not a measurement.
{"formula": "YScRu2", "space_group": "Fm-3m", "property": "Bader charges", "method": {"name": "r²SCAN, with Bader's analysis of the density", "program": "our DFT code", "known_error": "In our tests on over 100 crystals, our DFT code's and VASP's mean charges of an element differed by 0.01 e in the median, and by about 0.3 e at most, in perchlorates, where our DFT code's match a calculation with all the electrons."}, "notes": ["A Bader charge is not an oxidation state: in a salt it's usually smaller, and in an alloy it also counts how the atoms share the space.", "Our own script averages the atoms' charges, and gives any maximum of the density on a bond between two like atoms of a non-metal or metalloid to those atoms.", "Electrons between the atoms, as in an electride, count as an atom's unless the density has a maximum there."], "structure": {"cell": {"a": 6.584}, "sites": [["Y", "4a", 0, 0, 0], ["Sc", "4b", 0.5, 0.5, 0.5], ["Ru", "8c", 0.25, 0.25, 0.25]], "relaxed_in": "r²SCAN", "starting_structure": "a calculated one from the Alexandria database"}, "values": {"mean_charges_e": {"Y": 1.47, "Sc": 1.5, "Ru": -1.48}, "mean_basin_volumes_Å3": {"Y": 13.7, "Sc": 10.5, "Ru": 23.6}}, "ground_state": {"method": "r²SCAN", "program": "our DFT code", "energy_above_hull_meV_per_atom": 44, "magnetic_order": "none"}, "run_times": {"this_property": ["Our DFT code, r²SCAN single point with Bader charges (4 atoms, 14×14×14 k-mesh): 10 s on 4 vCPUs (Intel Xeon)."]}}